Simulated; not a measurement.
{"formula": "CdIn4As4Se", "space_group": "R3m", "property": "point defect", "of": {"defect": "Sn on In's site", "site": ["In", "3a", 0, 0, 0.3986]}, "method": {"name": "DD-RSH-CAM supercell at one k-point, with the atoms held where r²SCAN+rVV10 left them after a search in PBEsol, and corrected for its size", "program": "VASP 6.6.1, with our DFT code for the band gap and the permittivities, and pydefect 0.10.1 for the correction", "known_error": "Seventeen donors' levels were 0.19 eV from measured ones on average, but the six deeper than 0.1 eV were 0.4 off and the worst 1.7."}, "notes": ["Those differ slightly, which adds to the error of any difference between the runs, and can by itself fail a check.", "A shallow level's depth isn't the hybrid's own, since the model takes its mass and permittivity from the study in r²SCAN."], "caution": "Some of these results are doubtful; see the notes after them.", "structure": {"cell": {"a": 4.299, "c": 52.852}, "sites": [["Cd", "3a", 0, 0, 0], ["In", "3a", 0, 0, 0.1983], ["In", "3a", 0, 0, 0.3986], ["In", "3a", 0, 0, 0.5978], ["In", "3a", 0, 0, 0.7984], ["As", "3a", 0, 0, 0.049], ["As", "3a", 0, 0, 0.2484], ["As", "3a", 0, 0, 0.4488], ["As", "3a", 0, 0, 0.8486], ["Se", "3a", 0, 0, 0.6474]], "relaxed_in": "r²SCAN+rVV10", "starting_structure": "a calculated one, made by putting other elements into a structure from the Materials Project or the Crystallography Open Database and relaxing it with the learned potential PET-OMat"}, "values": {"host_band_gap_eV": 0.53, "stable_charges": [1, 0], "transition_levels": [{"charges": "+1/0", "above_valence_band_eV": 0.53, "below_conduction_band_eV": 0.0, "kind": "shallow donor"}]}, "ground_state": {"method": "r²SCAN+rVV10", "program": "our DFT code", "energy_above_hull_meV_per_atom": 8, "magnetic_order": "none"}, "notes_on_the_results": {"notes": ["Charges from +1 to −1 were calculated, in a supercell of 70 atoms whose images lie 11.4 Å apart. There, at one mean-value k-point, away from Γ, VASP relaxed 13 defect structures with PBEsol, and then, with r²SCAN+rVV10, the best at each charge that the defect held. A relaxation stops, often at its first step in the second functional, once it is predicted to gain under 4 meV more in the first or 8 meV in the second, and that gain is counted. One that runs out of steps may have up to 50 meV left. The size correction (after Kumagai and Oba) uses a static permittivity of 12.9 to 13.0 by axis, from our DFT code's perturbation theory with r²SCAN. That functional gives this crystal a direct gap of only 0.16 eV, so the permittivity is a rough one, from a coarse k-mesh that avoids the points of high symmetry. Of three sites it is on the one that is lowest at a charge of +1, by 0.32 and 0.51 eV in PBEsol. Its other charges were started only there, and on another site its levels may differ. Of the four sites that In has, only three were calculated.", "VASP then ran DD-RSH-CAM on two of the defect's structures and on the perfect cell, with the atoms held. Those are the states that were stable in r²SCAN or might become so, and the hybrid hasn't tested any other charge. The valence-band top is the perfect cell's highest level, moved by r²SCAN's step from its k-point to the true top, and the gap of 0.5 eV is DD-RSH-CAM's by our DFT code. DD-RSH-CAM's share of exact exchange falls from 100% at short range to 8% at long range, which is the inverse of the crystal's electronic permittivity, and is half way between at 0.4 Å.", "As the Fermi level rises through the gap, the defect's charge goes from +1 to 0. (+1/0) is shallow: no deeper state of its electron was found, and a hydrogen-like model with a calculated band mass of 0.054 free-electron masses binds it by under 0.01 eV. No negative state was found to be stable in the gap.", "Counting from the valence-band top, the study from r²SCAN+rVV10's energies, in HSE06's gap of 0.4 eV, has (+1/0) shallow, under 0.01 eV from the conduction-band bottom by a hydrogen-like model.", "At a charge of +1, it has 4 As at 2.61 to 2.64 Å, where In had 4 As at 2.63 Å.", "In DD-RSH-CAM some of the charge is in a band at a charge of 0, so that state is left out.", "At a charge of −1 the extra electrons spread widely from each of the search's usual starting structures that settled in PBEsol, whose conduction band lies too low. So four distorted starting structures were relaxed again at a k-point where that band lies 0.36 eV higher. The lowest structure that kept those electrons localised was relaxed in r²SCAN+rVV10 at the usual k-point, and kept them there too.", "These further numbers aren't settled. A state at a charge of 0 isn't counted, since some of the charge is in a band. If it is counted, then by DD-RSH-CAM's own states, at +1 and 0, (+1/0) lies 1.10 eV inside the conduction band. The energy of so spread an electron depends on the cell. At its one k-point, the perfect crystal's lowest empty level lies 1.44 eV above the conduction-band bottom, and the electron gains up to 0.12 eV by exchange with itself.", "With so narrow a gap in r²SCAN the bands are far from parabolic, so the band mass is rough, and so is a shallow level's depth. Only the nearest neighbours are listed, so longer bonds may be left out.", "The remaining notes are on the crystal's structure and ground state.", "In r²SCAN+rVV10, a gap as narrow as this crystal's is often half the real one, or less."]}, "run_times": {"this_property": ["Our DFT code, r²SCAN DFPT permittivity and Born charges with their ground state (10 atoms, 169 k-points, 800-point k-mesh for the density and further k-points of its own for the field's response): 3.1 min on 16 vCPUs (AMD EPYC).", "Our DFT code, RPA@r²SCAN dielectric matrix at one q-point with its ground state (10 atoms, 4 k-points, 1,176 empty bands, 150 eV screening cutoff): 16 s on 16 vCPUs (AMD EPYC).", "Our DFT code, DD-RSH-CAM single point (10 atoms, 64 k-points): 58 s on 16 vCPUs (AMD EPYC).", "Our DFT code, DD-RSH-CAM's screened stand-in single point with band energies (10 atoms, 64 k-points, bands at 3 k-points): 85 s on 16 vCPUs (AMD EPYC).", "Our DFT code, r²SCAN single point, 2 runs (10 atoms): 9 s (49 k-points) and 22 s (169 k-points) on 4 vCPUs (AMD EPYC).", "Our DFT code, r²SCAN single point with band energies, 3 runs (10 atoms, 100 k-points): from 14 s (bands at 8 k-points) to 24 s (bands at 55 k-points) on 4 vCPUs (AMD EPYC), summing to 55 s.", "Our DFT code, HSE06 single point (10 atoms, 64 k-points): 96 s on 16 vCPUs (Intel Xeon).", "Our DFT code, HSE06 single point with band energies (10 atoms, 64 k-points, bands at 3 k-points): 1.9 min on 16 vCPUs (Intel Xeon 6975P-C).", "Our DFT code, r²SCAN single point with band energies (10 atoms, 100 k-points, bands at 4 k-points): 31 s on 4 vCPUs (Intel Xeon Platinum 8124M).", "Our DFT code, r²SCAN DFPT permittivity and Born charges with their ground state (10 atoms, 25 k-points): 6.9 min on 4 vCPUs (AMD EPYC).", "Our DFT code, r²SCAN DFPT Γ-point phonons with their ground state (10 atoms, 25 k-points): 43 min on 4 vCPUs (Intel Xeon Platinum 8488C).", "pydefect, finite-size charge corrections, 14 runs: 2 to 3 s each on 4 vCPUs, summing to 34 s.", "Its runs, timed or not, include those on the perfect crystal, and the semilocal search for the defect's structures."]}}